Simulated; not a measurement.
{"formula": "CdCN2", "space_group": "R-3m", "property": "point defect", "of": {"defect": "In on Cd's site"}, "method": {"name": "HSE06 supercell at one k-point, with the atoms held where r²SCAN left them after a search in PBEsol, and corrected for its size", "program": "VASP 6.6.1, with our DFT code for the band gap and the permittivities, and pydefect 0.10.1 for the correction", "known_error": "Twenty donors' levels were 0.13 eV from measured ones on average, but the eight deeper than 0.1 eV were 0.3 off and the worst 1.2."}, "notes": ["Charges from +1 to −1 were calculated, in a supercell of 64 atoms whose images lie 9.5 Å apart. There, at one mean-value k-point, away from Γ, VASP relaxed eight defect structures with PBEsol, and then, with r²SCAN, the best at each charge that the defect held. A relaxation stops, often at its first step in the second functional, once it is predicted to gain under 4 meV more in the first or 8 meV in the second, and that gain is counted. One that runs out of steps may have up to 50 meV left. The size correction (after Kumagai and Oba) uses a static permittivity of 8.1 to 16.9 by axis.", "Only the nearest neighbours are listed, so longer bonds may be left out.", "The remaining notes are on the crystal's structure and ground state.", "The gap in r²SCAN is typically 20 to 30% too narrow, by our tests."], "caution": "Some of these results are doubtful; see the notes after them.", "structure": {"cell": {"a": 3.547, "c": 14.549}, "sites": [["Cd", "3a", 0, 0, 0], ["C", "3b", 0, 0, 0.5], ["N", "6c", 0, 0, 0.4156]], "relaxed_in": "r²SCAN", "starting_structure": "a measured one from the Crystallography Open Database"}, "values": {"host_band_gap_eV": 3.63, "stable_charges": [1, -1], "transition_levels": [{"charges": "+1/-1", "above_valence_band_eV": 2.69, "below_conduction_band_eV": 0.94}]}, "ground_state": {"method": "r²SCAN", "program": "our DFT code", "energy_above_hull_meV_per_atom": 0, "magnetic_order": "none"}, "notes_on_the_results": {"notes": ["VASP then ran HSE06 on four of the defect's structures and on the perfect cell, with the atoms held. Those are the states that were stable in r²SCAN or might become so, and the hybrid hasn't tested any other charge. The valence-band top is the perfect cell's highest level, moved by r²SCAN's step from its k-point to the true top, and the gap of 3.6 eV is HSE06's by our DFT code.", "As the Fermi level rises through the gap, the defect's charge goes from +1 to −1. (+1/−1) lies 2.69 eV above the valence-band top and 0.94 eV below the conduction-band bottom. It takes more than one electron at once (negative U), and there the charge 0 lies 0.37 eV higher.", "Counting from the valence-band top, the study from r²SCAN's energies, in the same gap, has (+1/−1) at 2.64 eV.", "At a charge of +1, it has 6 N at 2.26 Å, where Cd had 6 N at 2.37 Å. At a charge of −1, it has 6 N at 2.65 to 2.68 Å, where Cd had 6 N at 2.37 Å.", "HSE06 often makes so wide a gap too narrow, by a few tenths of an eV or, in the widest, by over 2 eV, so levels may lie further from one edge or both than is given, and one just inside the true gap may be missed."]}, "run_times": {"this_property": ["Our DFT code, r²SCAN single point (4 atoms, 196 k-points): 4 s on 4 vCPUs (AMD EPYC).", "Our DFT code, HSE06 single point with band energies (4 atoms, 196 k-points, bands at 2 k-points): 13 s on 16 vCPUs (AMD EPYC).", "Our DFT code, r²SCAN single point with band energies (4 atoms, 320 k-points, bands at 4 k-points): 4 s on 4 vCPUs (AMD EPYC).", "Our DFT code, r²SCAN DFPT Γ-point phonons, permittivity and Born charges with their ground state (4 atoms, 320 k-points, further k-points of its own for the field's response): 14 s on 4 vCPUs (AMD EPYC).", "pydefect, finite-size charge corrections, 14 runs: 2 to 4 s each on 4 vCPUs, summing to 40 s.", "Its runs, timed or not, include those on the perfect crystal, and the semilocal search for the defect's structures."]}}